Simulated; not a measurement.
{"formula": "Gd3BiO7", "space_group": "Cmcm", "property": "relaxed structure and formation energy", "method": {"name": "r²SCAN", "program": "dft", "known_error": "On oxides and halides in our tests, it missed measured formation enthalpies by 0.07 eV per atom and volumes by 1% on average. Its competing phases and elements may have used any of our builds. Put on one zero, their energies agreed within 0.13 meV per atom in nine of ten, but about one magnetic run in fifty ended in another state."}, "notes": ["A learned potential took the relaxation's first steps, and DFT finished it. No distortion of lower symmetry was looked for, except any that an order of spins or orbitals brings, so the crystal may be unstable against one.", "The values with spin–orbit coupling rest on a further run, with no atom moved and the spins started along c. All the others leave it out. In our tests on four compounds of Pb, formation energies lay 0.12 eV per atom below measured enthalpies on average without the coupling, and 0.03 below with it.", "The hull is built from a list of measured and predicted phases of these elements, in the same method. Most of those were relaxed by a learned potential and then loosely by DFT, which in a few left the potential's cell as it was.", "Without spin–orbit coupling, which lowers free atoms of Tl, Pb, Bi and Po, the cohesive energy is too high.", "A label such as Gd1 counts that element's sites, in the structure's order.", "The formation energy is relative to ferromagnetic hcp Gd, rhombohedral Bi and O₂ molecules.", "The gap in r²SCAN is typically 20 to 30% too narrow, by our tests.", "r²SCAN can choose the wrong magnetic order, or give one to a crystal that really has none."], "caution": "Some of these results are doubtful; see the notes after them.", "values": {"formation_energy_eV_per_atom": -2.907, "energy_above_hull_meV_per_atom": 7, "cohesive_energy_eV_per_atom": 6.02, "band_gap_eV": 1.74, "gap_is_direct": false, "least_direct_gap_eV": 1.98, "density_g_per_cm3": 8.35, "volume_Å3_per_atom": 14.34, "magnetic_order": "antiferromagnetic", "kind_of_order_is_decided_in_this_method": false, "net_moment_μB_per_formula_unit": 0.0, "formation_energy_with_spin_orbit_eV_per_atom": -2.864, "band_gap_with_spin_orbit_eV": 1.76, "dimensions_of_bonding": 3, "is_polar": false, "nearest_neighbours_Å": {"Bi–O": 2.08, "Gd–O": 2.25}, "neighbours": {"Gd1": "8 O (2 at 2.38, 2 at 2.42 and 4 at 2.63 Å) [GdO₈ cube]", "Gd2": "7 O at 2.25 to 2.47 Å", "Bi": "6 O (4 at 2.08 and 2 at 2.11 Å) [BiO₆ octahedron, angles 81 to 99°]", "O1 and O3": "4 Gd at 2.25 to 2.42 Å", "O2": "2 Bi at 2.11 Å (132° apart) and 2 Gd at 2.44 Å", "O4": "1 Bi at 2.08 Å and 3 Gd (1 at 2.31, 1 at 2.47 and 1 at 2.63 Å)"}, "shortest_distances_of_other_pairs_Å": {"Gd–Gd": 3.56, "Gd–Bi": 3.65, "Bi–Bi": 3.85}, "lowest_mixture_of_other_formulas": [{"formula": "Gd6BiO12", "space_group": "R-3", "share_of_atoms": 0.72, "formation_energy_eV_per_atom": -3.156, "structure_is_by_analogy": true}, {"formula": "GdBiO4", "space_group": "P2_1/c", "share_of_atoms": 0.204, "formation_energy_eV_per_atom": -2.158, "structure_is_by_analogy": true}, {"formula": "Gd3Bi5O12", "space_group": "I-43m", "share_of_atoms": 0.076, "formation_energy_eV_per_atom": -2.237, "structure_is_by_analogy": true}], "energy_above_that_mixture_meV_per_atom": -25}, "structure": {"cell": {"a": 7.6, "b": 10.774, "c": 7.704}, "sites": [["Gd", "4a", 0, 0, 0], ["Gd", "8g", 0.2342, 0.2648, 0.25], ["Bi", "4b", 0, 0.5, 0], ["O", "4c", 0, 0.1366, 0.25], ["O", "4c", 0, 0.4202, 0.25], ["O", "4c", 0, 0.8698, 0.25], ["O", "16h", 0.2052, 0.3744, 0.5298]], "relaxed_in": "r²SCAN", "before_relaxation": {"source": "a guess, made by putting other elements into another crystal's structure, and relaxing or resizing it with learned potentials", "space_group": "Cmcm", "cell": {"a": 7.618, "b": 10.796, "c": 7.697}, "sites": [["Gd", "4a", 0, 0, 0], ["Gd", "8g", 0.2342, 0.265, 0.25], ["Bi", "4b", 0, 0.5, 0], ["O", "4c", 0, 0.137, 0.25], ["O", "4c", 0, 0.4179, 0.25], ["O", "4c", 0, 0.8701, 0.25], ["O", "16h", 0.2068, 0.374, 0.5301]]}}, "notes_on_the_results": {"notes": ["Through its 8 O, Gd1 shares edges with 10 Gd and 2 Bi. Through its 7 O, Gd2 shares edges with 7 Gd and 2 Bi, and corners with 1 Gd and 2 Bi. Through its 6 O, Bi shares edges with 6 Gd, and corners with 4 Gd and 2 Bi (Bi–O–Bi 132°).", "The crystal lies 7 meV per atom above another structure of this formula, one built by analogy with a form of Gd₃TaO₇, in space group P-1. That structure has a formation energy of −2.914 eV per atom and 14.3 Å³ per atom, and is listed with 22 atoms in its primitive cell. On its own mesh of k-points, that structure's gap is 1.9 eV in r²SCAN (a full calculation may find another magnetic order, and a gap that differs by about 1 eV).", "The relaxed crystal is itself among the listed phases, one built by analogy with a form of Gd₃SbO₇.", "The magnetic order is undecided, since the lowest states are too close to rank with confidence.", "The band gap is indirect, from the zone-boundary point k = (0, 1, 0) to Γ. The least direct gap lies at Γ. Here k is in the reciprocal axes of the conventional cell."]}, "run_times": {"relaxation_and_ground_state": ["The learned potential PET-OMat, first guess at the structure, which DFT may not use (22 atoms): 17 s on 4 vCPUs (AMD EPYC).", "r²SCAN single point, 12 runs (22 atoms, spin-polarised): from 14 s to 43 s (both of those: 36 k-points, light settings) on 4 vCPUs (AMD EPYC), summing to 4.3 min.", "r²SCAN single point, 10 runs (spin-polarised): from 10 s (22 atoms, 36 k-points, light settings) to 36 s (22 atoms, 128 k-points) on 16 vCPUs (AMD EPYC), summing to 3.0 min.", "r²SCAN relaxation (22 atoms, 36 k-points, spin-polarised, 5 steps): 12 s on 16 vCPUs (AMD EPYC).", "r²SCAN single point with band energies, 3 runs (22 atoms, spin-polarised): from 19 s (3×3×3 k-mesh, bands at 12 k-points) to 38 s (128 k-points, bands at 10 k-points) on 16 vCPUs (AMD EPYC), summing to 95 s.", "r²SCAN+SOC single point with band energies (22 atoms, 3×3×3 k-mesh, bands at 12 k-points): 2.1 min on 16 vCPUs (AMD EPYC).", "Together these used 2.1 vCPU-hours."]}}